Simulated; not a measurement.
{"formula": "CoIn(BO3)2", "space_group": "R-3", "property": "Bader charges", "method": {"name": "r²SCAN+U (U = 2.3 eV on Co), with Bader's analysis of the density", "program": "our DFT code", "known_error": "In our tests on over 100 crystals, our DFT code's and VASP's mean charges of an element differed by 0.01 e in the median, and by about 0.3 e at most, in perchlorates, where our DFT code's match a calculation with all the electrons."}, "notes": ["A Bader charge is not an oxidation state: in a salt it's usually smaller, and in an alloy it also counts how the atoms share the space.", "Our own script averages the atoms' charges, and gives any maximum of the density on a bond between two like atoms of a non-metal or metalloid to those atoms.", "The remaining notes are on the crystal's structure and ground state.", "In a compound of low-spin Fe, Co or Ni without moments, the gap in r²SCAN+U can be too wide as well as too narrow."], "structure": {"cell": {"a": 4.638, "c": 14.679}, "sites": [["Co", "3a", 0, 0, 0], ["In", "3b", 0, 0, 0.5], ["B", "6c", 0, 0, 0.2599], ["O", "18f", 0.0247, 0.3846, 0.4101]], "relaxed_in": "r²SCAN+U (U = 2.3 eV on Co)", "starting_structure": "a calculated one from the Alexandria database"}, "values": {"mean_charges_e": {"Co": 1.62, "In": 2.06, "B": 2.42, "O": -1.42}, "mean_basin_volumes_Å3": {"Co": 7.2, "In": 11.2, "B": 1.4, "O": 11.6}}, "ground_state": {"method": "r²SCAN+U", "program": "our DFT code", "energy_above_hull_meV_per_atom": 29, "magnetic_order": "none"}, "notes_on_the_results": {"notes": ["The remaining notes are on the crystal's structure and ground state.", "The crystal's relaxation began in space group P-1 with 10 atoms in the primitive cell, and ended within 0.03 Å of the higher symmetry of space group R-3."]}, "run_times": {"this_property": ["Our DFT code, r²SCAN+U single point with Bader charges (10 atoms, 448 k-points): 20 s on 16 vCPUs (AMD EPYC)."]}}